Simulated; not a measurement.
{"formula": "HfS3", "space_group": "Cmcm", "property": "dielectric response", "method": {"name": "r²SCAN perturbation theory for the field, and r²SCAN+rVV10 finite displacements for the vibrations, at 0 K", "program": "dft"}, "notes": ["In our tests on crystals that have gaps under 1.5 eV and no Pb or Bi, the electronic permittivity was up to 40% off.", "The indices and the reflectance, at normal incidence, hold well below the gap and above the vibrations, and the polarisability is by Clausius and Mossotti's relation. A single permittivity is a mean over directions, and the single index and the reflectance follow from the mean electronic permittivity. The principal indices are listed lowest first, and the birefringence is their spread.", "Tensors have x along a and y in the plane of a and b, and a Born tensor is that of the atom at its site's listed position, with a row for each direction of the field. An element's sites are numbered in the structure's order.", "The listed frequencies are harmonic, at Γ and transverse, with each degenerate set given once. Stability away from Γ wasn't calculated.", "The values leave out spin–orbit coupling.", "The remaining notes are on the crystal's structure and ground state.", "The gap in r²SCAN+rVV10 is typically 20 to 30% too narrow, by our tests."], "caution": "Some of these results are doubtful; see the notes after them.", "values": {"static_permittivity": 9.68, "electronic_permittivity": 6.6, "ionic_permittivity": 3.08, "refractive_index": 2.57, "principal_refractive_indices": [2.229, 2.678, 2.767], "birefringence": 0.537, "reflectance_below_the_gap": 0.193, "electronic_polarisability_Å3_per_formula_unit": 13.0, "static_permittivity_tensor": [[9.29, 0, 0], [0, 5.48, 0], [0, 0, 14.3]], "electronic_permittivity_tensor": [[7.17, 0, 0], [0, 4.97, 0], [0, 0, 7.65]], "born_charges_e": [{"site": "Hf", "mean": 3.51, "tensor": [[2.85, 0, 0], [0, 2.09, 0], [0, 0, 5.6]]}, {"site": "S1", "mean": -1.87, "tensor": [[-2.22, 0, 0], [0, -1.07, 0], [0, 0, -2.33]]}, {"site": "S2", "mean": -0.82, "tensor": [[-0.32, 0.04, 0], [-0.47, -0.51, 0], [0, 0, -1.63]]}], "infrared_active_frequencies_cm-1": [111, 210, 230, 238, 260, 269, 343, 523], "permittivity_that_each_adds": [0.07, 1.8, 0.4, 0.4, 0.09, 0.23, 0.07, 0.01], "other_optical_frequencies_cm-1": [61, 80, 88, 118, 123, 124, 216, 242, 250, 265, 322, 334, 529], "highest_polar_longitudinal_frequency_cm-1": 526}, "measured": ["Measured on HfS3 (monoclinic P2_1/m, P21/m): highest zone-centre phonon 524 cm⁻¹ (single crystal, 300 K, Raman).", "Measured on HfS3 (P21/m): highest zone-centre phonon 524 cm⁻¹ (298 K, Ag mode, Raman)."], "structure": {"cell": {"a": 5.1, "b": 18.193, "c": 3.596}, "sites": [["Hf", "4c", 0, 0.1742, 0.25], ["S", "4c", 0, 0.7239, 0.25], ["S", "8g", 0.2042, 0.9111, 0.25]], "relaxed_in": "r²SCAN+rVV10", "starting_structure": "a calculated one from the Alexandria database"}, "ground_state": {"method": "r²SCAN+rVV10", "program": "dft", "energy_above_hull_meV_per_atom": 8, "magnetic_order": "none"}, "notes_on_the_results": {"notes": ["Light that passes straight through the layers has indices of 2.678 and 2.767, which differ by 0.089. The least direct gap is only 1.23 eV in r²SCAN, whose gaps are usually too narrow, so the electronic permittivity and the figures that follow from it may be too large. In our tests r²SCAN's ε∞ was 7% above measurement in GaAs, but 29% in Cu₂O, whose band edge has d states.", "For a field straight across the layers the static permittivity is 5.48. Of the 3.08 that the ions add to the mean permittivity, 1.80 comes from the vibration at 210 cm⁻¹ (kinetic energy 69% S and 31% Hf), 0.40 from that at 230 cm⁻¹ (96% S) and 0.40 from that at 238 cm⁻¹ (98% S). The polar vibrations' mean frequency, weighted by what each adds and taken over inverse squares, is 222 cm⁻¹. That leaves out those under 210 cm⁻¹, which together add only 0.07.", "The lowest optical vibration's kinetic energy is 69% S and 31% Hf, and the highest one's 99% S.", "The structure's symmetry forbids piezoelectricity.", "The remaining notes are on the crystal's structure and ground state.", "The crystal lies 8 meV per atom above another structure of this formula, one from the Materials Project in space group P2_1/m."], "on_the_method": {"known_error": "In our tests against measurements, in r²SCAN, electronic permittivities over 5, in transition metals' compounds, were typically 16% too high (12 crystals), and static ones under 20 in those compounds were 13% off (10, mostly measured at room temperature)."}}, "run_times": {"this_property": ["r²SCAN+rVV10 finite-difference Γ-point phonons with their ground state (8 atoms, 140 k-points): 42 s on 16 vCPUs (AMD EPYC).", "r²SCAN DFPT permittivity and Born charges with their ground state (8 atoms, 140 k-points, 480-point k-mesh for the density and further k-points of its own for the field's response): 40 s on 16 vCPUs (AMD EPYC).", "Together these used 22 vCPU-minutes."]}}